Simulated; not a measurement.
{"formula": "Zn2GeSiP4", "space_group": "I-4", "property": "point defect", "of": {"defect": "Ge vacancy"}, "method": {"name": "r²SCAN supercell at one k-point, searched from several starting structures in PBEsol, corrected for its size, and set against HSE06's band edges", "program": "VASP 6.6.1, with our DFT code for the band edges and the permittivity, and pydefect 0.10.1 for the correction"}, "notes": ["Charges from +2 to −4 were calculated, in a supercell of 48 atoms whose images lie 10.1 Å apart. There, at one mean-value k-point, away from Γ, VASP relaxed 46 defect structures with PBEsol, and then, with r²SCAN, the best at each charge that the defect held. A relaxation stops, often at its first step in the second functional, once it is predicted to gain under 4 meV more in the first or 8 meV in the second, and that gain is counted. One that runs out of steps may have up to 50 meV left. The size correction (after Kumagai and Oba) uses a static permittivity of 11.7 to 11.9 by axis.", "The remaining notes are on the crystal's structure and ground state.", "The gap in r²SCAN is typically 20 to 30% too narrow, by our tests."], "caution": "Some of these results are doubtful; see the notes after them.", "values": {"host_band_gap_eV": 1.89, "stable_charges": [2, 1, 0, -3], "further_charges_may_be_stable": true, "transition_levels": [{"charges": "+2/+1", "above_valence_band_eV": 0.42, "below_conduction_band_eV": 1.47}, {"charges": "+1/0", "above_valence_band_eV": 0.75, "below_conduction_band_eV": 1.14}, {"charges": "0/-3", "above_valence_band_eV": 1.63, "below_conduction_band_eV": 0.26}], "formation_energy_with_fermi_level_at_valence_band_top_eV": {"+2": 1.4, "+1": 1.82, "0": 2.57, "-1": 4.63, "-2": 5.87, "-3": 7.45, "-4": 9.42}, "formation_energy_with_fermi_level_in_mid_gap_eV": 2.57, "growth_for_these_energies": {"favours_the_defect": "most", "chemical_potentials_from_elements_at_0_K_eV": {"Ge": -0.17}, "in_equilibrium_with": ["solid ZnGeP₂ from the Materials Project", "solid ZnP₂ from the Materials Project"]}, "opposite_growth": {"chemical_potentials_from_elements_at_0_K_eV": {"Ge": 0.0}, "in_equilibrium_with": ["elemental Ge"], "adds_to_formation_energy_eV": 0.17}, "unpaired_electrons": {"+2": 0, "+1": 1, "0": 0, "-3": 1}, "capture_of_a_carrier": {"charge_before": 1, "captures": "electron", "zero_phonon_line_eV": 1.14, "relaxation_energy_eV": 0.44, "mean_phonon_energy_meV": 28, "huang_rhys_factor": 16.0, "classical_barrier_to_nonradiative_capture_eV": 0.27, "emission_peak_if_radiative_eV": 0.69, "emission_width_at_300_K_eV": 0.37}}, "structure": {"cell": {"a": 5.413, "c": 10.595}, "sites": [["Zn", "2a", 0, 0, 0], ["Zn", "2c", 0, 0.5, 0.25], ["Ge", "2b", 0, 0, 0.5], ["Si", "2d", 0, 0.5, 0.75], ["P", "8g", 0.2395, 0.2563, 0.6277]], "relaxed_in": "r²SCAN", "starting_structure": "a calculated one from the Open Quantum Materials Database"}, "ground_state": {"method": "r²SCAN", "program": "our DFT code", "energy_above_hull_meV_per_atom": 0, "magnetic_order": "none"}, "notes_on_the_results": {"notes": ["Aligned by the mean electrostatic potential, HSE06's valence-band top lies 0.30 eV below r²SCAN's, and its conduction-band bottom 0.17 eV above r²SCAN's, whose gap is 1.41 eV with the supercell's settings. Unless it is said below, a deep level stays put while those edges move, so its depth changes by that edge's shift.", "The level (0/−3) takes more than one electron at once (negative U), and there the charge −1 lies 0.44 eV higher and −2 lies 0.04 eV higher.", "At a charge of −3, with one unpaired electron and 61% of the atoms' spin on two P, its 4 nearest P (at first 2.33 Å away) move about 0.2 Å inwards. At a charge of 0, one P atom nearby moves 2.3 Å, into the empty site, and then has 3 P at 2.23 to 2.26 Å. At a charge of +1, with one unpaired electron and 44% of the atoms' spin on one Si, one P atom nearby moves 2.2 Å, into the empty site, and then has 3 P at 2.22 to 2.25 Å. At a charge of +2, one P atom nearby moves 2.2 Å, into the empty site, and then has 3 P at 2.24 Å.", "At a charge of +1 the defect can capture an electron from the conduction-band bottom, which frees 1.14 eV. The atoms then move, by 3.0 amu^½ Å in mass-weighted distance, and give 0.44 eV to phonons, so the emission peaks at 0.69 eV. Of that relaxation, 0.03 eV is the correction for the cell's size, mostly for the ions' polarisation beyond it. The motion and its forces are only those within the cell. By the forces that set off that motion, the phonons' mean energy is 28 meV, and so the Huang–Rhys factor is 16. That makes the band 0.26 eV wide at half its height in the cold, and 0.37 eV at 300 K. The two states' parabolas cross 0.27 eV up, which is the classical barrier to capture without light. Any error in HSE06's gap passes into these energies. Stiff modes rule the phonons' mean energy, so the Huang–Rhys factor is a lower bound. In our tests in GaN, this method's emission peaks were 0.15 to 0.9 eV too low.", "At a charge of −2 or above, the vacancy's holes can bond the anions around it in many ways. So further starting structures brought those anions together, or moved one towards the empty site. The most promising new structures, if any, were also relaxed in r²SCAN, and count where it finds them clearly lower. A still lower one isn't ruled out. That near the conduction-band bottom, and at so high a charge, (0/−3) may not lie in the gap at all, given the error of the correction for the cell's size.", "The closed shell at a charge of −4 didn't come out stable, but may be, since in r²SCAN the size correction and the valence-band top's move to HSE06's come to over two thirds of its level's height.", "The size correction reaches 3.4 eV, so the energy at a charge of −3 and −4 is less sure. At a charge of 0, +1 and +2 it has in effect become P on Ge's site beside a vacancy of P. No barrier to that change was calculated, so a plain vacancy may persist, with other levels. Only the nearest neighbours are listed, so longer bonds may be left out."], "on_the_method": {"known_error": "This sort of defect wasn't checked systematically, but donors' levels deeper than 0.1 eV were 0.4 eV from measured ones on average, and anion vacancies' 0.6 eV; formation energies were 0.5 eV off for Schottky and Frenkel pairs, nearly all in halides, and a like calculation of neutral oxygen vacancies was 0.8 eV off."}}, "run_times": {"this_property": ["Our DFT code, r²SCAN single point (8 atoms, 75 k-points): 7 s on 4 vCPUs (AMD EPYC).", "Our DFT code, HSE06 single point with band energies, 2 runs (8 atoms, 5×5×5 k-mesh): 62 s (bands at 1 k-point) and 91 s (bands at 3 k-points) on 16 vCPUs (AMD EPYC).", "Our DFT code, r²SCAN single point with band energies (8 atoms, 128 k-points, bands at 4 k-points): 10 s on 4 vCPUs (AMD EPYC).", "Our DFT code, r²SCAN DFPT Γ-point phonons, permittivity and Born charges with their ground state (8 atoms, 5×5×5 k-mesh, further k-points of its own for the field's response): 27 s on 16 vCPUs (AMD EPYC).", "pydefect, finite-size charge corrections, 44 runs: 2 to 3 s each on 4 vCPUs, summing to 92 s.", "Its runs, timed or not, include those on the perfect crystal, and any on an element, but not those behind its hull of competing phases."]}}